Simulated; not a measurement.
{"formula": "Sr8PdGa2", "space_group": "C2/m", "property": "plasma frequency and Fermi velocity", "method": {"name": "r²SCAN", "program": "The DFT code and BoltzTraP2 26.3.1", "known_error": "In our tests on 28 metals, its plasma frequencies missed the measured ones by 13% in the median and were mostly too high, most of all in the magnets Fe and FeSn, at 1.7 and 2.6 times the measured."}, "notes": ["BoltzTraP2 interpolated the bands from 1152 irreducible k-points. The sums over the Fermi surface are at 300 K, without spin–orbit coupling. The plasma frequency is Drude's, unscreened. All electrons are taken to have one mean free path λ, which isn't calculated. Correlations that make electrons heavier are left out.", "These are the figures of the magnetic order that is given, and can change much with that order."], "caution": "The crystal's structure or ground state is in some doubt; see the notes after the results.", "values": {"plasma_frequency_eV": 1.61, "rms_fermi_velocity_1e5_m_per_s": 2.27, "resistivity_times_mean_free_path_1e-16_ohm_m2": 47.1, "lowest_plasma_frequency_eV": 1.48, "highest_plasma_frequency_eV": 1.72, "resistivity_times_mean_free_path_along_best_axis_1e-16_ohm_m2": 42.5, "resistivity_times_mean_free_path_along_worst_axis_1e-16_ohm_m2": 54.5, "spin_polarisation_of_current_percent": -7}, "structure": {"cell": {"a": 20.135, "b": 5.559, "c": 7.667, "beta": 106.26}, "sites": [["Sr", "4i", 0.0937, 0, 0.4271], ["Sr", "4i", 0.163, 0, 0.9615], ["Sr", "4i", 0.289, 0, 0.6832], ["Sr", "4i", 0.465, 0, 0.1961], ["Pd", "2a", 0, 0, 0], ["Ga", "4i", 0.3143, 0, 0.2851]], "relaxed_in": "r²SCAN", "starting_structure": "a calculated one from the Alexandria database"}, "ground_state": {"method": "r²SCAN", "program": "dft", "energy_above_hull_meV_per_atom": 71, "magnetic_order": "ferromagnetic", "kind_of_order_is_decided_in_this_method": false}, "notes_on_the_results": {"notes": ["The plasma frequency is 1.72 eV along b, 1.62 at 15° from [10−1] and 1.48 at 34° from the normal to the ab plane, with a root mean square of 1.61.", "The resistivity times λ is 42.5 × 10⁻¹⁶ Ω m² along b, 45.8 at 14° from [10−1] and 54.5 at 32° from the normal to the ab plane, with a harmonic mean of 47.1.", "The mean plasma frequency is 1.10 eV for the majority spin and 1.18 eV for the minority spin, which add in squares. In these sums the two spins have 0.32 and 0.40 states per eV and atom, with root-mean-square velocities of 2.33 and 2.23 × 10⁵ m/s. With one relaxation time, the current's spin polarisation is 7%, in favour of the minority spin.", "The remaining notes are on the crystal's structure and ground state.", "The magnetic order is undecided, since no order with opposed spins was tried. DFT often gives a metal weak moments that the real one lacks, so this one's may not be real."]}, "run_times": {"this_property": ["r²SCAN single point with band energies, 8 runs (11 atoms, 243 k-points, spin-polarised): from 54 s (bands at 320 k-points) to 2.6 min (bands at 403 k-points) on 16 vCPUs, summing to 16 min.", "BoltzTraP2, band interpolation and Boltzmann transport, 4 runs (11 atoms): from 4 s (14 bands, 58 irreducible k-points) to 8 s (15 bands, 1,152 irreducible k-points) on 4 vCPUs (AMD EPYC), summing to 21 s.", "Together these used 4.2 vCPU-hours."]}}